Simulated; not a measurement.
{"formula": "Ag2GaBSe4", "space_group": "I-4", "property": "point defect", "of": {"defect": "Cr on Ga's site"}, "method": {"name": "r²SCAN supercell at one k-point, searched from several starting structures in PBEsol, corrected for its size, and set against HSE06's band edges", "program": "VASP 6.6.1, with our DFT code for the band edges and the permittivity, and pydefect 0.10.1 for the correction", "known_error": "Twenty-nine levels of Ti to Cu, nearly all in tetrahedral semiconductors, were 0.2 eV from measured ones on average, but both in gaps of over 3.5 eV were 0.8 too high; formation energies were 0.5 eV off for Schottky and Frenkel pairs, nearly all in halides, and a like calculation of neutral oxygen vacancies was 0.8 eV off."}, "notes": ["Charges from +3 to −3 were calculated, in a supercell of 48 atoms whose images lie 10.6 Å apart. There, at one mean-value k-point, away from Γ, VASP relaxed 41 defect structures with PBEsol, and then, with r²SCAN, the best at each charge that the defect held. A relaxation stops, often at its first step in the second functional, once it is predicted to gain under 4 meV more in the first or 8 meV in the second, and that gain is counted. One that runs out of steps may have up to 50 meV left. The size correction (after Kumagai and Oba) uses a static permittivity of 10.1 to 11.0 by axis.", "Only the nearest neighbours are listed, so longer bonds may be left out.", "The remaining notes are on the crystal's structure and ground state.", "r²SCAN puts Cu's and Ag's filled d levels too high, so such a compound's gap is typically 0.6 to 1.1 eV too narrow, and can close."], "caution": "Some of these results are doubtful; see the notes after them.", "structure": {"cell": {"a": 5.883, "c": 10.154}, "sites": [["Ag", "2a", 0, 0, 0], ["Ag", "2c", 0, 0.5, 0.25], ["Ga", "2b", 0, 0, 0.5], ["B", "2d", 0, 0.5, 0.75], ["Se", "8g", 0.1935, 0.2786, 0.6366]], "relaxed_in": "r²SCAN", "starting_structure": "a calculated one from the Alexandria database"}, "values": {"stable_charges": null, "transition_levels": null, "formation_energy_with_fermi_level_at_valence_band_top_eV": null, "formation_energy_with_fermi_level_in_mid_gap_eV": null}, "ground_state": {"method": "r²SCAN", "program": "our DFT code", "energy_above_hull_meV_per_atom": 29, "magnetic_order": "none"}, "notes_on_the_results": {"notes": ["The band edges are HSE06's, by our DFT code, 1.9 eV apart. Aligned by the mean electrostatic potential, HSE06's valence-band top lies 0.39 eV below r²SCAN's, and its conduction-band bottom 0.23 eV above r²SCAN's, whose gap is 1.31 eV with the supercell's settings. Unless it is said below, a deep level stays put while those edges move, so its depth changes by that edge's shift.", "The defect's levels aren't settled, since at a charge of −3 the whole cell rearranged. Started from the same rearrangement, the perfect supercell gains nothing that matters in PBEsol, so the rearrangement is the defect's own, and reaches too far for this cell.", "The study goes on without counting those runs of the defect, so none of the numbers below is settled. As the Fermi level rises through the gap, the defect's charge goes from +1 to 0, then −1. (+1/0) lies 0.53 eV above the valence-band top and 1.40 eV below the conduction-band bottom. (0/−1) lies 1.29 eV above the valence-band top and 0.64 eV below the conduction-band bottom.", "At a charge of +1, with two unpaired electrons and 73% of the atoms' spin on one Cr, it has 4 Se at 2.40 Å, where Ga had 4 Se at 2.43 Å. At a charge of 0, with three unpaired electrons and 86% of the atoms' spin on one Cr, it has 4 Se at 2.45 Å, where Ga had 4 Se at 2.43 Å. At a charge of −1, with four unpaired electrons and 93% of the atoms' spin on one Cr, it has 4 Se at 2.49 to 2.51 Å, where Ga had 4 Se at 2.43 Å.", "Formation energy, not settled: 0.95 eV with the Fermi level in mid-gap (0.42 eV at the valence-band top and 0.31 eV at the conduction-band bottom), under the conditions of growth that favour the defect most, with chemical potentials, counted from the elements at 0 K, of −1.99 eV for Cr and −1.79 eV for Ga, in equilibrium with solid Ag₉GaSe₆ from the Materials Project, solid AgGaSe₂ from the Materials Project and solid AgGaCr₄Se₈ (structure by analogy). These energies put the crystal 29 meV per atom above its competing phases of other formulas, which is within the functional's error, so it is taken as level with them, which narrows the chemical potentials' range or fixes them.", "At a charge of −1 the defect can capture a hole from the valence-band top, which frees 1.29 eV. Its luminescence isn't settled, since its levels aren't, so these numbers are only for information. The atoms then move, by 3.2 amu^½ Å in mass-weighted distance, and give 0.19 eV to phonons, so the emission peaks at 1.10 eV. Of that relaxation, 0.06 eV is the correction for the cell's size, mostly for the ions' polarisation beyond it. The motion and its forces are only those within the cell. By the forces that set off that motion, the phonons' mean energy is 27 meV, and so the Huang–Rhys factor is 7.1. That makes the band 0.17 eV wide at half its height in the cold, and 0.25 eV at 300 K. The two states' parabolas cross 1.6 eV up, which is the classical barrier to capture without light. Any error in HSE06's gap passes into these energies.", "At a charge of −3 at least one starting structure didn't settle, or rearranged the whole cell, and is left out. Where Cr has a partly filled d or f shell, its levels are less sure, since r²SCAN misplaces such a shell.", "These further numbers aren't settled. Another state at a charge of −3 isn't counted, since the whole cell rearranged. If it is counted, then by r²SCAN's own states, at +3, +2, +1, 0, −1, −2 and −3, the uncounted state at a charge of −3 misses being stable by 1.08 eV."]}, "run_times": {"this_property": ["Our DFT code, r²SCAN single point (8 atoms, 4×4×4 k-mesh): 5 s on 4 vCPUs (AMD EPYC 9R45).", "Our DFT code, HSE06 single point with band energies (8 atoms, 5×5×5 k-mesh, bands at 1 k-point): 82 s on 16 vCPUs (AMD EPYC).", "Our DFT code, r²SCAN single point with band energies (8 atoms, 5×5×5 k-mesh, bands at 4 k-points): 12 s on 4 vCPUs (AMD EPYC).", "Our DFT code, r²SCAN DFPT Γ-point phonons, permittivity and Born charges with their ground state (8 atoms, 128 k-points, 432-point k-mesh for the density and further k-points of its own for the field's response): 77 s on 16 vCPUs (AMD EPYC).", "pydefect, finite-size charge corrections, 46 runs: 2 to 3 s each on 4 vCPUs, summing to 1.9 min.", "Its runs, timed or not, include those on the perfect crystal, and any on an element, but not those behind its hull of competing phases."]}}